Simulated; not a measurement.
{"formula": "Cr2GeVS6", "space_group": "R3", "property": "effective masses", "method": {"name": "r²SCAN without spin–orbit coupling or phonons, as the bare bands' conductivity masses, averaged over each edge's carriers at 300 K", "program": "The DFT code and BoltzTraP2 26.3.1", "known_error": "We have no test on magnets or on bands as narrow as its holes', whose masses depend strongly on the functional, and whose real carriers often hop as small polarons."}, "notes": ["A carrier's mass is the harmonic mean over directions.", "The distance to the next band is the least at one k-point, among the states within 0.1 eV of the edge.", "The masses are averaged over magnetic domains.", "The moments are held in their order, which a real crystal may have lost at 300 K. Another order, even of nearly the same energy, can halve or double a heavy mass.", "The remaining notes are on the crystal's structure and ground state.", "r²SCAN can choose the wrong magnetic order, or give one to a crystal that really has none."], "caution": "Some of these results are doubtful; see the notes after them.", "values": {"electron_mass_mₑ": 0.93, "electron_masses_by_direction_mₑ": {"in the ab plane": 1.1, "along c": 0.69}, "electron_density_of_states_mass_mₑ": 1.0, "effective_density_of_conduction_states_at_300_K_per_cm3": 2.7e+19, "distance_to_the_next_conduction_band_of_its_spin_eV": 0.37, "hole_mass_mₑ": 5.6, "hole_masses_by_direction_mₑ": {"in the ab plane": 6.4, "along c": 4.4}, "hole_density_of_states_mass_mₑ": 6.6, "effective_density_of_valence_states_at_300_K_per_cm3": 4.2e+20, "distance_to_the_next_valence_band_of_its_spin_eV": 0.05}, "structure": {"cell": {"a": 6.077, "c": 16.396}, "sites": [["Cr", "3a", 0, 0, 0], ["Cr", "3a", 0, 0, 0.5012], ["Ge", "3a", 0, 0, 0.1926], ["V", "3a", 0, 0, 0.6907], ["S", "9b", 0.0086, 0.6967, 0.0944], ["S", "9b", 0.0071, 0.3134, 0.5933]], "relaxed_in": "r²SCAN", "starting_structure": "a calculated one from the Alexandria database"}, "ground_state": {"method": "r²SCAN", "program": "dft", "energy_above_hull_meV_per_atom": 83, "magnetic_order": "antiferromagnetic"}, "notes_on_the_results": {"notes": ["The gap of these bands, 0.31 eV, is well under HSE06's, 1.03, but HSE06 can overstate the gaps of such compounds, so either may be the nearer.", "The real crystal may be a metal, without these band edges.", "The magnetic cell is twice as large as the crystal's primitive cell. That folds the bands, so the next band can be the same one, brought from another wavevector.", "The remaining notes are on the crystal's structure and ground state.", "In its magnetic order, a distortion strains the crystal by up to 0.5% and shifts atoms by up to 0.02 Å, which is averaged out in the structure that is given.", "Without a U, the gap in r²SCAN of a compound with moments on an open d shell can be several times too narrow."]}, "run_times": {"this_property": ["r²SCAN single point with band energies, 6 runs (20 atoms, 108 k-points, spin-polarised): from 23 s (bands at 1 k-point) to 2.1 min (bands at 320 k-points) on 16 vCPUs (AMD EPYC), summing to 7.3 min.", "BoltzTraP2, band interpolation and Boltzmann transport (20 atoms, 12 bands, 607 irreducible k-points): 10 s on 4 vCPUs (AMD EPYC).", "Together these used 2.0 vCPU-hours."]}}